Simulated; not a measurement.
{"formula": "Mg3Rh2Pt", "space_group": "P4/mmm", "property": "plasma frequency and Fermi velocity", "method": {"name": "r²SCAN", "program": "The DFT code and BoltzTraP2 26.3.1", "known_error": "In our tests on 28 metals, its plasma frequencies missed the measured ones by 13% in the median and were mostly too high, most of all in the magnets Fe and FeSn, at 1.7 and 2.6 times the measured."}, "notes": ["BoltzTraP2 interpolated the bands from 216 irreducible k-points. The sums over the Fermi surface are at 300 K, without spin–orbit coupling. The plasma frequency is Drude's, unscreened. All electrons are taken to have one mean free path λ, which isn't calculated. Correlations that make electrons heavier are left out."], "structure": {"cell": {"a": 3.105, "c": 9.286}, "sites": [["Mg", "1a", 0, 0, 0], ["Mg", "2g", 0, 0, 0.3273], ["Rh", "2h", 0.5, 0.5, 0.1647], ["Pt", "1d", 0.5, 0.5, 0.5]], "relaxed_in": "r²SCAN", "starting_structure": "a calculated one from the Alexandria database"}, "values": {"plasma_frequency_eV": 5.98, "rms_fermi_velocity_1e5_m_per_s": 7.36, "resistivity_times_mean_free_path_1e-16_ohm_m2": 10.5, "lowest_plasma_frequency_eV": 5.52, "highest_plasma_frequency_eV": 6.2, "resistivity_times_mean_free_path_along_best_axis_1e-16_ohm_m2": 9.63, "resistivity_times_mean_free_path_along_worst_axis_1e-16_ohm_m2": 13.0}, "ground_state": {"method": "r²SCAN", "program": "dft", "energy_above_hull_meV_per_atom": 20, "magnetic_order": "none"}, "notes_on_the_results": {"notes": ["The plasma frequency is 6.20 eV in the ab plane and 5.52 along c, with a root mean square of 5.98. On their own k-mesh, these sums have 0.38 states per eV and atom at the Fermi level.", "The resistivity times λ is 9.63 × 10⁻¹⁶ Ω m² in the ab plane and 13.0 along c, with a harmonic mean of 10.5.", "The remaining notes are on the crystal's structure and ground state.", "The crystal lies 20 meV per atom above another structure of this formula, one built by analogy with a form of Rh₂PtZn₃, in space group P-3m1."]}, "run_times": {"this_property": ["r²SCAN single point with band energies, 3 runs (6 atoms, 486 k-points): from 21 s (bands at 98 k-points) to 29 s (bands at 320 k-points) on 4 vCPUs (Intel Xeon), summing to 78 s.", "BoltzTraP2, band interpolation and Boltzmann transport, 2 runs (6 atoms, 7 bands): 12 s (98 irreducible k-points) and 14 s (216 irreducible k-points) on 4 vCPUs (AMD EPYC).", "Together these used 6.9 vCPU-minutes."]}}